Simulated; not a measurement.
{"formula": "UMnAsN", "space_group": "P4/nmm", "property": "plasma frequency and Fermi velocity", "method": {"name": "r²SCAN", "program": "The DFT code and BoltzTraP2 26.3.1", "known_error": "In our tests on 28 metals, its plasma frequencies missed the measured ones by 13% in the median and were mostly too high, most of all in the magnets Fe and FeSn, at 1.7 and 2.6 times the measured."}, "notes": ["BoltzTraP2 interpolated the bands from 2400 irreducible k-points. The sums over the Fermi surface are at 300 K, without spin–orbit coupling. The plasma frequency is Drude's, unscreened. All electrons are taken to have one mean free path λ, which isn't calculated. Correlations that make electrons heavier are left out.", "In reality an actinide's 5f bands are much changed by spin–orbit coupling and by correlation, which are left out, so these figures are only a rough guide wherever those bands reach the Fermi level.", "These are the figures of the magnetic order that is given, and can change much with that order.", "The remaining notes are on the crystal's structure and ground state.", "A partly filled 5f shell has several states in r²SCAN, and a calculation can end in one that is up to 0.1 eV per atom above the lowest, with another gap and another ranking of the magnetic orders. In our tests, r²SCAN's volumes for metals with moments on uranium ran from 4% too small to 7% too large. In our tests against measurement, r²SCAN bound U₂N₃ too strongly, by 0.12 to 0.15 eV per atom, though it had UN's formation energy right.", "DFT can miss strong correlation in the 5f bands of uranium, so the real states at the Fermi level may be quite different.", "r²SCAN can give a metal moments that are too large, or that the real one lacks, and can choose the wrong order."], "caution": "Some of these results are doubtful; see the notes after them.", "values": {"plasma_frequency_eV": 0.73, "rms_fermi_velocity_1e5_m_per_s": 0.93, "resistivity_times_mean_free_path_1e-16_ohm_m2": 100, "lowest_plasma_frequency_eV": 0.15, "highest_plasma_frequency_eV": 0.89, "resistivity_times_mean_free_path_along_best_axis_1e-16_ohm_m2": 68.4, "resistivity_times_mean_free_path_along_worst_axis_1e-16_ohm_m2": null}, "structure": {"origin_choice": 2, "cell": {"a": 3.946, "c": 8.819}, "sites": [["U", "2c", 0.25, 0.25, 0.3717], ["Mn", "2a", 0.75, 0.25, 0], ["As", "2c", 0.25, 0.25, 0.8232], ["N", "2b", 0.75, 0.25, 0.5]], "relaxed_in": "r²SCAN", "starting_structure": "a guess, made by putting other elements into a known structure and scaling its cell"}, "ground_state": {"method": "r²SCAN", "program": "dft", "energy_above_hull_meV_per_atom": 0, "magnetic_order": "antiferromagnetic"}, "notes_on_the_results": {"notes": ["The plasma frequency is 0.89 eV in the ab plane and 0.15 along c, with a root mean square of 0.73. On their own k-mesh, these sums have 0.41 states per eV and atom at the Fermi level.", "The resistivity times λ is 68.4 × 10⁻¹⁶ Ω m² in the ab plane and 1600 along c, with a harmonic mean of 100. A product of over 999 isn't given as a value, since it is only rough, and the k-mesh's noise can make it far too low.", "A plasma frequency under 0.2 eV may be mostly the k-mesh's noise.", "The remaining notes are on the crystal's structure and ground state.", "The ground state's moments on uranium are the spins alone, without the orbital moments that spin–orbit coupling brings. The real moments on uranium, and their order, may be quite different, and in many such metals they vanish.", "In its magnetic order, a distortion strains the crystal by up to 0.6% and shifts atoms by up to 0.02 Å, which is averaged out in the structure that is given.", "Spin–orbit coupling takes the ground state's density of states at the Fermi level from 0.46 to 0.24 per eV per atom."]}, "run_times": {"this_property": ["r²SCAN single point with band energies, 14 runs (16 atoms, 324 k-points, spin-polarised): from 47 s (bands at 70 k-points) to 2.5 min (bands at 469 k-points) on 16 vCPUs (Intel Xeon), summing to 21 min.", "BoltzTraP2, band interpolation and Boltzmann transport, 5 runs (16 atoms, 18 bands): from 5 s (70 irreducible k-points) to 43 s (2,400 irreducible k-points) on 4 vCPUs (AMD EPYC), summing to 73 s.", "Together these used 5.7 vCPU-hours."]}}